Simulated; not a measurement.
{"formula": "LiBiNpS4", "space_group": "Imma", "property": "refractive index and optical absorption", "method": {"name": "r²SCAN+rVV10 by independent particles, moved to HSE06's gap, without excitons, local fields, phonons or spin–orbit coupling", "program": "dft", "known_error": "We have no test on magnets, and in our tests on 54 other crystals with direct gaps over 1.2 eV, it missed the refractive index measured below the gap by 3% on average."}, "notes": ["Spin–orbit coupling, which is left out, splits a partly filled f shell, and may change the gap and this spectrum markedly.", "The onsets share the error of HSE06's gap. We have no test on such magnets, and in our tests on four magnetic dioxides of actinides HSE06 missed the measured gap by 0.3 eV on average.", "The remaining notes are on the crystal's structure and ground state.", "A partly filled 5f shell has several states in r²SCAN, and a calculation can end in one that is up to 0.1 eV per atom above the lowest, with another gap and another ranking of the magnetic orders.", "The ground state's moments on neptunium are the spins alone, without the orbital moments that spin–orbit coupling brings. The real moments on neptunium, and their order, may be quite different, or they may vanish.", "r²SCAN puts the filled 5f levels of neptunium too high and the empty ones too low, so the real gap may be much wider than r²SCAN's.", "r²SCAN+rVV10 can choose the wrong magnetic order, or give one to a crystal that really has none."], "caution": "Some of these results are doubtful; see the notes after them.", "values": {"refractive_index_at_long_wavelengths": 2.55, "electronic_permittivity": 6.48, "refractive_index_at_589_nm": 2.77, "refractive_index_at_589_nm_by_polarisation": {"along a": 2.71, "along b": 2.86, "along c": 2.75}, "birefringence_at_long_wavelengths": 0.072, "birefringence_at_589_nm": 0.155, "abbe_number": null, "onset_of_direct_absorption_at_1_per_μm_eV": 2.22, "onset_above_band_gap_eV": 0.48, "onset_of_direct_absorption_at_10_per_μm_eV": 3.65, "direct_absorption_at_589_nm_per_μm": 0.21, "efficiency_of_an_ideal_solar_cell_0.5_μm_thick_by_direct_absorption_percent": 14.1}, "structure": {"cell": {"a": 7.908, "b": 8.015, "c": 11.289}, "sites": [["Li", "4e", 0, 0.25, 0.6274], ["Bi", "4c", 0.25, 0.25, 0.25], ["Np", "4a", 0, 0, 0], ["S", "8h", 0, 0.0019, 0.2367], ["S", "8i", 0.2328, 0.25, 0.0015]], "relaxed_in": "r²SCAN+rVV10", "starting_structure": "a calculated one from the Alexandria database"}, "ground_state": {"method": "r²SCAN+rVV10", "program": "dft", "energy_above_hull_meV_per_atom": 21, "magnetic_order": "antiferromagnetic"}, "notes_on_the_results": {"notes": ["Every transition is moved up by 0.93 eV, which makes the least direct gap 1.78 eV, as in HSE06. The band gap in HSE06 is 1.75 eV, and without phonons nothing is absorbed between the two.", "The transition across r²SCAN+rVV10's least direct gap is forbidden or nearly so: its Kane energy 2|p|²/m is under 0.01 eV. The first transition at that point whose mean Kane energy is 1 eV or more lies 2.14 eV higher.", "Direct absorption that is under 1 per μm, but can still matter in a thick piece, begins at the least direct gap of 1.78 eV.", "Some polarisation reaches 1 per μm at 2.19 eV, and at 2.35 eV all of them do, a spread of 0.17 eV. By axis, it is first reached at 2.28 eV along a, 2.19 eV along b and 2.31 eV along c.", "Up to 9 eV, the mean ε₂, smoothed by 0.1 eV, has peaks of 14 at 5.4 eV and 4.5 at 8.1 eV.", "Light of 589 nm lies above the direct gap, so the index there is the real part of a complex one, which we haven't tested and which can change fast with the wavelength. The mean index rises by 0.1188 from 656 to 486 nm, for an Abbe number of 14.9, which doesn't count, since the crystal absorbs at or near those wavelengths.", "Sunlight (AM1.5G) offers 21.2 mA/cm² above the band gap of 1.75 eV, of which a film 500 nm thick on a mirror, with no reflection at its front, absorbs 10.7. With only the radiative loss of a perfect absorber with that gap, a film's efficiency would be 14.1%. That is as uncertain as the absorption near the edge.", "The shift exceeds the gap that it corrects, so the strength of the absorption near the edge is uncertain. Where that absorption is strong, the index is uncertain too, even at long wavelengths. In a magnet one shift for all transitions is crude, and those within an ion's own shell, which colour many such crystals, are missing. With Bi and Np, spin–orbit coupling could lower the edge by anything from almost nothing to about 1.2 eV, and no value from this spectrum is corrected for that. If p, d or f levels of Bi and Np form a band edge, spin–orbit coupling mixes them, which can brighten a weak or forbidden transition, though not one that parity forbids, and can shrink the spread between polarisations. r²SCAN+rVV10 misplaces the f levels of Np, so the transitions from or to them are unreliable.", "The order of its spins splits polarisations that the given structure makes alike, so the spread of the onsets is unsure, and the birefringence may owe something to that order."]}, "run_times": {"this_property": ["HSE06 single point with band energies, 2 runs (28 atoms, 15 k-points, bands at 6 k-points, spin-polarised): 11 to 15 min each on 32 vCPUs (Intel Xeon).", "PBEsol+U single point, 2 runs (28 atoms, 4 k-points, spin-polarised): 32 s to 4.3 min each on 4 vCPUs (Intel Xeon).", "PBEsol+U search for the lowest filling of the orbitals (28 atoms, 4 k-points, spin-polarised, light settings): 9.3 min on 4 vCPUs (Intel Xeon).", "r²SCAN+rVV10 single point with independent-particle optics, 2 runs (28 atoms, 64 k-points, spin-polarised): 8.4 min (1 k-point for the optics, 90 empty bands) and 74 min (177 empty bands, k·p interpolation between the k-points) on 16 vCPUs (Intel Xeon).", "Together these used 37 vCPU-hours."]}}